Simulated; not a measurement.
{"formula": "TiNbNi", "space_group": "Fmmm", "property": "electric field gradients and quadrupole couplings", "method": {"name": "r²SCAN", "program": "our DFT code", "known_error": "In our tests on 74 crystals, 83 quadrupole couplings of various elements lay typically 10% from the measured ones, and within 25% four times in five, though small ones can be far off."}, "notes": ["The gradients are for atoms at rest. Vzz is the tensor's principal value of largest size. A coupling is the size of eQVzz/h, for the isotope's tabulated quadrupole moment Q (Stone, IAEA, INDC(NDS)-0833, 2021).", "The gradient at Ni is less sure than the known error says. In our repeats of gradients over 0.3 × 10²¹ V/m² that passed our other checks, our DFT code's and VASP's sizes differed by over a quarter at 17 of 48 sites of Ni and 12 of 44 of Ir, against 4% of all others."], "caution": "Some of these results are doubtful; see the notes after them.", "structure": {"cell": {"a": 4.906, "b": 8.186, "c": 8.999}, "sites": [["Ti", "8i", 0, 0, 0.1569], ["Nb", "8h", 0, 0.3418, 0], ["Ni", "8f", 0.25, 0.25, 0.25]], "relaxed_in": "r²SCAN", "starting_structure": "a calculated one from the Alexandria database"}, "values": {"sites": {"Ti": {"Vzz_1e21_V_per_m2": 2.11, "asymmetry": 0.04, "isotope": "49Ti", "quadrupole_coupling_size_MHz": 12.6, "highest_NQR_line_MHz": 2.7}, "Nb": {"Vzz_1e21_V_per_m2": 11.9, "asymmetry": 0.82, "Vzz_axis": "along b (towards a neighbouring Nb)", "isotope": "93Nb", "quadrupole_coupling_size_MHz": 91.8, "highest_NQR_line_MHz": 14.4}, "Ni": {"Vzz_1e21_V_per_m2": -3.32, "asymmetry": 0.49, "isotope": "61Ni", "quadrupole_coupling_size_MHz": 13.0, "highest_NQR_line_MHz": 6.74}}}, "ground_state": {"method": "r²SCAN", "program": "our DFT code", "energy_above_hull_meV_per_atom": 22, "magnetic_order": "none"}, "notes_on_the_results": {"notes": ["By Löwdin's projections, Nb's d orbitals hold 4.51 electrons, and dxy + dx²−y² − (dxz + dyz)/2 − dz² is −0.14, with z along the axis of Vzz. These counts move charge from anions to cations, so they compare only between sites with like neighbours, and to about 0.03 electron. A positive imbalance makes Vzz more positive, but uneven p orbitals, which aren't counted, often outweigh it.", "At Ti and Ni, a coarser mesh of k-points may change the gradient by up to a quarter, or by 0.04 × 10²¹ V/m² where it is small.", "Where the asymmetry is near 1, Vzz's sign and axis say little."]}, "run_times": {"this_property": ["Our DFT code, r²SCAN single point with electric field gradients (6 atoms, 17×17×17 k-mesh): 20 s on 16 vCPUs (AMD EPYC).", "Our DFT code, r²SCAN single point with electric field gradients (6 atoms, 13×13×13 k-mesh): 29 s on 4 vCPUs (AMD EPYC).", "Our DFT code, r²SCAN single point (6 atoms, 1,024 k-points): 20 s on 4 vCPUs (AMD EPYC).", "Together these used 8.6 vCPU-minutes."]}}